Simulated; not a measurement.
{"formula": "SrFe4O8", "space_group": "P-1", "property": "relaxed structure and formation energy", "method": {"name": "r²SCAN+U (U = 2.5 eV on Fe)", "program": "dft", "known_error": "On oxides and halides with a U in our tests, it missed measured formation enthalpies by 0.03 eV per atom and volumes by 1% on average. Its competing phases and elements may have used any of our builds. Put on one zero, their energies agreed within 0.13 meV per atom in nine of ten, but about one magnetic run in fifty ended in another state."}, "notes": ["A learned potential took the relaxation's first steps, and DFT finished it. No distortion of lower symmetry was looked for, except any that an order of spins or orbitals brings, so the crystal may be unstable against one.", "The hull is built from a list of measured and predicted phases of these elements, in the same method. Most of those were relaxed by a learned potential and then loosely by DFT, which in a few left the potential's cell as it was.", "The energies of the metals with a U, and of O₂, F₂ and Cl₂, each have a shift that is fitted to measured formation enthalpies.", "A label such as Fe1 counts that element's sites, in the structure's order.", "The formation energy is relative to fcc Sr (ferromagnetic in r²SCAN, unlike the real metal; the moments lower that metal by about 8 meV per Sr atom), Fe's fitted energy and O₂'s fitted energy.", "In our tests on oxides, the gap in r²SCAN with a U missed measured ones by 0.5 eV on average, and was about as often too wide as too narrow.", "r²SCAN+U can choose the wrong magnetic order, or give one to a crystal that really has none."], "caution": "Some of these results are doubtful; see the notes after them.", "structure": {"cell": {"a": 5.832, "b": 5.946, "c": 6.798, "alpha": 65.11, "beta": 65.23, "gamma": 60.85}, "sites": [["Sr", "1a", 0, 0, 0], ["Fe", "1b", 0, 0, 0.5], ["Fe", "1f", 0.5, 0, 0.5], ["Fe", "1g", 0, 0.5, 0.5], ["Fe", "1h", 0.5, 0.5, 0.5], ["O", "2i", 0.2136, 0.1979, 0.3297], ["O", "2i", 0.2157, 0.7014, 0.3244], ["O", "2i", 0.2602, 0.2821, 0.6695], ["O", "2i", 0.2621, 0.7851, 0.6711]], "relaxed_in": "r²SCAN+U (U = 2.5 eV on Fe)", "before_relaxation": {"source": "a guess, made by putting other elements into another crystal's structure, and relaxing or resizing it with learned potentials", "space_group": "R-3m", "cell": {"a": 5.861, "c": 17.915}, "sites": [["Sr", "3a", 0, 0, 0], ["Fe", "3b", 0, 0, 0.5], ["Fe", "9d", 0.5, 0, 0.5], ["O", "6c", 0, 0, 0.2224], ["O", "18h", 0.1622, 0.8378, 0.1086]]}}, "values": {"formation_energy_eV_per_atom": -1.716, "energy_above_hull_meV_per_atom": 126, "band_gap_eV": 0.52, "gap_is_direct": false, "least_direct_gap_eV": 0.82, "density_g_per_cm3": 4.05, "volume_Å3_per_atom": 13.83, "magnetic_order": "ferrimagnetic", "kind_of_order_is_decided_in_this_method": true, "net_moment_μB_per_formula_unit": 0.0, "dimensions_of_bonding": 3, "is_polar": false, "nearest_neighbours_Å": {"Fe–O": 1.83, "Sr–O": 2.54}, "neighbours": {"Sr": "6 O (2 at 2.54 and 4 at 2.57 Å)", "Fe1 and Fe3": "6 O at 1.83 to 2.12 Å [FeO₆ octahedron, uneven bonds, angles 83 to 97°]", "Fe2 and Fe4": "6 O at 2.01 to 2.04 Å [FeO₆ octahedron, angles 79 to 101°]", "O1": "3 Fe (1 at 1.83, 1 at 2.02 and 1 at 2.12 Å)", "O2, O3 and O4": "3 Fe at 1.86 to 2.12 Å and 1 Sr at 2.54 to 2.57 Å"}, "shortest_distances_of_other_pairs_Å": {"Fe–Fe": 2.92, "Sr–Fe": 3.4}, "lowest_mixture_of_other_formulas": [{"formula": "Fe2O3", "space_group": "R-3c", "share_of_atoms": 0.577, "formation_energy_eV_per_atom": -1.703, "structure_is_from": "the Materials Project"}, {"formula": "SrFeO3", "space_group": "Pm-3m", "share_of_atoms": 0.385, "formation_energy_eV_per_atom": -2.236, "structure_is_from": "the Materials Project"}, {"formula": "O2", "share_of_atoms": 0.038}], "energy_above_that_mixture_meV_per_atom": 126}, "notes_on_the_results": {"notes": ["The crystal's relaxation began in space group R-3m with 13 atoms in the primitive cell, and didn't keep that symmetry.", "Through its 6 O, Sr shares edges with 6 Fe, and corners with 6 Fe. Through their 6 O, Fe1 to Fe3 each share edges with 2 Sr and 6 Fe. Through its 6 O, Fe4 shares edges with 6 Fe, and corners with 6 Sr.", "Another structure of this formula, one built by analogy with a form of SrNi₄O₈, in space group C2/m, lies 16 meV per atom above the crystal.", "Its opposed Fe moments are equal, as in an antiferromagnet, and it counts as ferrimagnetic only because no symmetry relates their sites.", "The pattern of the opposed spins is in doubt, since the order that was lowest in rougher runs seems to lack a change of structure by which the ground state gained.", "Occupations of the d shells' natural orbitals, out of 1 for each spin, with U = 2.5 eV on Fe: Fe4, majority 1.00 × 2, 0.99 × 3 and minority 0.27, 0.25, 0.10, 0.09, 0.08; Fe1, majority 1.00, 0.99 × 2, 0.98, 0.71 and minority 0.39, 0.30, 0.19, 0.18, 0.10; Fe2, majority 1.00 × 3, 0.99 × 2 and minority 0.29, 0.27, 0.09 × 2, 0.08; Fe3, majority 1.00 × 2, 0.99, 0.98, 0.71 and minority 0.38, 0.32, 0.16, 0.15, 0.11.", "The electrons with a U may settle in several states, and this is the lowest that a search found in this cell.", "The band gap is indirect, from the zone-boundary point k = (0, 0.5, 0.5) to a point near k = (0.52, 0.26, 0.04). Both edges of the gap belong to the spin of the negative moments. The least direct gap within one spin lies at the zone-boundary point k = (0.5, 0.5, 0). Here k is in the reciprocal axes of the conventional cell."]}, "run_times": {"relaxation_and_ground_state": ["The learned potential PET-OMat, first guess at the structure, which DFT may not use (13 atoms): 11 s on 4 vCPUs (AMD EPYC).", "r²SCAN+U single point, 24 runs (13 atoms): from 7 s (196 k-points, light settings) to 1.7 min (4×4×4 k-mesh, spin-polarised) on 4 vCPUs, summing to 9.5 min.", "r²SCAN+U single point, 50 runs (spin-polarised): from 8 s (13 atoms, 144 k-points, light settings) to 81 s (26 atoms, 392 k-points) on 16 vCPUs, summing to 17 min.", "r²SCAN+U search for the lowest filling of the orbitals, 5 runs (13 atoms, spin-polarised, light settings): from 14 s (3×3×3 k-mesh) to 4.0 min (16 k-points) on 4 vCPUs, summing to 9.6 min.", "r²SCAN+U relaxation, 23 runs (spin-polarised): from 13 s (13 atoms, 245 k-points, 4 steps) to 3.5 min (13 atoms, 245 k-points, 27 steps) on 16 vCPUs (AMD EPYC), summing to 23 min.", "r²SCAN+U single point (13 atoms, 4×4×4 k-mesh, spin-polarised): 43 s on 4 vCPUs (AMD EPYC).", "r²SCAN+U single point with band energies, 3 runs (13 atoms, 270 k-points, spin-polarised): from 22 s (bands at 30 k-points) to 41 s (bands at 376 k-points) on 16 vCPUs (AMD EPYC), summing to 86 s.", "Together these used 12 vCPU-hours."]}}